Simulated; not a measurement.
{"material": "amorphous Hf₀.₅Sc₀.₅O₁.₅N₀.₁₇ on monolayer MoTe₂", "family": "amorphous insulators on monolayer channels", "design": {"channel": "MoTe2", "host": "Hf", "guest": "Sc", "share": 0.5, "nitrogen": 0.1}, "what": "one cell of amorphous Hf₀.₅Sc₀.₅O₁.₅N₀.₁₇", "formula": "Hf19Sc19N7O56", "method": "Quenched from the melt with the learned potential PET-MAD, which also gave the vibrations, and relaxed with its cell in r²SCAN (our DFT code). The gap with vibrations is from one snapshot, so its difference from the gap at rest is noisy. A gap is at Γ. It passes over one filled level for every 20 anions, and up to as many empty ones that are spread over fewer than ten atoms. The optical permittivity is from r²SCAN in VASP.", "check_against_measurements": {"summary": "This method failed its check, against 20 barriers for holes by photoemission on MoS₂ and WS₂ of one or more layers. A change of insulator was 1.31 eV off (root mean square), where 0.5 was allowed and predicting no change gives 1.28. The values were 1.0 eV off, and the worst, one each of TiO₂ and ZnO, 2.5 eV. Three changes of channel on silica were 0.95 eV off, against 0.57. Six conduction edges by internal photoemission were from 0.4 eV too low to 1.4 eV too high. These figures are from before hydrogen was tethered to the anions in the melt. The channel's gap, which the barrier for electrons subtracts, is unchecked, as are the density, the permittivity and the bonds.", "properties": {}}, "caveats": ["By our own rule, a cell is partly crystallised if its cations' strongest Bragg peak is over half a perfect crystal's. Glassy ones have 0.15 to 0.4 of it, and some lie between.", "The hybrid's gaps of these glasses can miss those of real films by about 2 eV either way. Silica's is 9.9 eV against a measured 8.9 (Afanas'ev and Stesmans, 2000)."], "quench_ps": 14.1, "partly_crystallised": false, "density_g_cm3": 6.626, "optical_permittivity_zz": 4.468, "gap_ev": {"r2scan": 3.689, "hse06": 4.689, "dielectric_dependent_pbe0": 5.217, "dielectric_dependent_pbe0_with_vibrations": 5.051}, "cations": {"Hf": {"anions_around": 5.947, "median_bond_angstrom": 2.102}, "Sc": {"anions_around": 6.0, "median_bond_angstrom": 2.137}}, "largest_force_left_ev_angstrom": 0.02, "structure_from_learned_potential": {"lattice_angstrom": [[10.968, 0.0, 0.0], [0.0, 10.968, 0.0], [0.0, 0.0, 10.968]], "sites_fractional": [["O", 0.106, 0.6225, 0.1236], ["Hf", 0.9402, 0.4506, 0.6011], ["Hf", 0.0988, 0.2004, 0.0948], ["Hf", 0.6914, 0.3824, 0.48], ["O", 0.8624, 0.0634, 0.5373], ["O", 0.9314, 0.2535, 0.1932], ["O", 0.2673, 0.1146, 0.1647], ["Hf", 0.9516, 0.1419, 0.3832], ["Hf", 0.8929, 0.9897, 0.1212], ["Sc", 0.367, 0.2585, 0.227], ["O", 0.5501, 0.3012, 0.8189], ["O", 0.7969, 0.3185, 0.6337], ["Hf", 0.1681, 0.2536, 0.7968], ["Sc", 0.4207, 0.4457, 0.9427], ["O", 0.4442, 0.7063, 0.8794], ["O", 0.4014, 0.4977, 0.7637], ["O", 0.453, 0.3525, 0.1023], ["O", 0.947, 0.5229, 0.9739], ["Sc", 0.5052, 0.7758, 0.2567], ["N", 0.0332, 0.3031, 0.4472], ["Sc", 0.2067, 0.9628, 0.2781], ["Hf", 0.3209, 0.8219, 0.5167], ["O", 0.1867, 0.7952, 0.3917], ["O", 0.7677, 0.234, 0.3879], ["N", 0.6062, 0.5065, 0.9602], ["Sc", 0.4824, 0.6471, 0.703], ["O", 0.6703, 0.769, 0.3702], ["Sc", 0.4514, 0.342, 0.6669], ["O", 0.3081, 0.4781, 0.5517], ["Hf", 0.9311, 0.6627, 0.0935], ["N", 0.2774, 0.2457, 0.6452], ["O", 0.9842, 0.8293, 0.7771], ["Sc", 0.6874, 0.4475, 0.7923], ["O", 0.7878, 0.3099, 0.8869], ["O", 0.1643, 0.6342, 0.8631], ["O", 0.7255, 0.058, 0.0716], ["O", 0.4015, 0.9174, 0.3568], ["Hf", 0.1645, 0.7961, 0.7812], ["O", 0.6277, 0.0061, 0.5033], ["O", 0.4841, 0.8056, 0.0815], ["N", 0.5702, 0.4782, 0.5938], ["Sc", 0.2098, 0.078, 0.5837], ["Sc", 0.9083, 0.1701, 0.8384], ["O", 0.2477, 0.3936, 0.8799], ["O", 0.6906, 0.2884, 0.0997], ["O", 0.0514, 0.6093, 0.5898], ["Hf", 0.0413, 0.6869, 0.4239], ["O", 0.6414, 0.6507, 0.1618], ["O", 0.4857, 0.088, 0.9703], ["Hf", 0.4548, 0.5338, 0.4379], ["O", 0.815, 0.0091, 0.2992], ["N", 0.1581, 0.3642, 0.1585], ["Sc", 0.984, 0.4114, 0.2987], ["O", 0.6483, 0.6705, 0.7754], ["O", 0.9433, 0.8354, 0.4735], ["O", 0.2671, 0.8869, 0.8938], ["O", 0.7367, 0.1002, 0.7955], ["O", 0.9148, 0.6915, 0.2817], ["O", 0.0903, 0.042, 0.4535], ["Hf", 0.6066, 0.691, 0.9729], ["O", 0.964, 0.8381, 0.0787], ["O", 0.8462, 0.5449, 0.7291], ["O", 0.9616, 0.0879, 0.9884], ["O", 0.555, 0.2275, 0.5467], ["O", 0.7867, 0.8479, 0.6391], ["Hf", 0.767, 0.896, 0.4572], ["Sc", 0.221, 0.5283, 0.715], ["Sc", 0.2452, 0.5297, 0.2235], ["Sc", 0.3207, 0.7358, 0.0135], ["O", 0.4639, 0.7061, 0.5187], ["Hf", 0.2195, 0.3343, 0.4755], ["Sc", 0.6957, 0.1596, 0.2337], ["O", 0.0852, 0.3947, 0.6999], ["Hf", 0.7491, 0.6054, 0.3158], ["O", 0.3206, 0.5579, 0.0522], ["Hf", 0.4698, 0.0816, 0.4458], ["O", 0.2895, 0.7088, 0.6687], ["O", 0.1171, 0.5273, 0.3604], ["Hf", 0.6397, 0.1783, 0.9407], ["O", 0.1623, 0.8979, 0.625], ["O", 0.5191, 0.1525, 0.2814], ["Hf", 0.8253, 0.7229, 0.7694], ["N", 0.8451, 0.5002, 0.4445], ["O", 0.3723, 0.9879, 0.5788], ["O", 0.0279, 0.2988, 0.9402], ["O", 0.2133, 0.1399, 0.941], ["O", 0.7913, 0.7302, 0.9524], ["O", 0.3011, 0.1729, 0.4122], ["Sc", 0.1282, 0.4852, 0.9899], ["O", 0.0445, 0.0553, 0.222], ["O", 0.8333, 0.4963, 0.1797], ["O", 0.342, 0.4024, 0.3417], ["Sc", 0.7125, 0.1397, 0.6147], ["Sc", 0.9772, 0.9419, 0.6224], ["Hf", 0.3271, 0.0178, 0.0115], ["N", 0.6068, 0.4736, 0.3382], ["O", 0.2608, 0.8815, 0.1303], ["Sc", 0.8663, 0.3697, 0.0403], ["O", 0.0506, 0.1162, 0.7224], ["O", 0.392, 0.6409, 0.2937], ["Sc", 0.6062, 0.4489, 0.1404]]}, "structure_after_r2scan": {"lattice_angstrom": [[10.931, 0.03, -0.079], [0.03, 10.928, 0.063], [-0.079, 0.063, 10.993]], "sites_fractional": [["O", 0.1018, 0.6139, 0.126], ["Hf", 0.9358, 0.4555, 0.6093], ["Hf", 0.11, 0.1937, 0.0964], ["Hf", 0.6886, 0.3829, 0.4765], ["O", 0.859, 0.069, 0.5352], ["O", 0.9443, 0.2605, 0.1948], ["O", 0.2769, 0.1038, 0.1661], ["Hf", 0.9527, 0.1444, 0.3836], ["Hf", 0.8986, 0.9848, 0.1257], ["Sc", 0.3634, 0.2679, 0.2146], ["O", 0.5647, 0.2873, 0.806], ["O", 0.7937, 0.3205, 0.6359], ["Hf", 0.1735, 0.2534, 0.8018], ["Sc", 0.4207, 0.4707, 0.9403], ["O", 0.4348, 0.6682, 0.8958], ["O", 0.4027, 0.4903, 0.7563], ["O", 0.4592, 0.362, 0.0962], ["O", 0.9471, 0.5138, 0.9768], ["Sc", 0.497, 0.7841, 0.2478], ["N", 0.0304, 0.3032, 0.4543], ["Sc", 0.2104, 0.9563, 0.2783], ["Hf", 0.3193, 0.8252, 0.5227], ["O", 0.1856, 0.7904, 0.3972], ["O", 0.7735, 0.2453, 0.3749], ["N", 0.6192, 0.5098, 0.9503], ["Sc", 0.485, 0.644, 0.7021], ["O", 0.6647, 0.7768, 0.3625], ["Sc", 0.4545, 0.339, 0.6643], ["O", 0.3024, 0.488, 0.546], ["Hf", 0.9277, 0.6562, 0.0917], ["N", 0.2746, 0.2552, 0.6446], ["O", 0.981, 0.8282, 0.7735], ["Sc", 0.6964, 0.4274, 0.7933], ["O", 0.7969, 0.2989, 0.889], ["O", 0.1662, 0.633, 0.8667], ["O", 0.7299, 0.0517, 0.0725], ["O", 0.397, 0.9201, 0.357], ["Hf", 0.162, 0.795, 0.7816], ["O", 0.6246, 0.0096, 0.5025], ["O", 0.4761, 0.8231, 0.0688], ["N", 0.5704, 0.4817, 0.5928], ["Sc", 0.2087, 0.0846, 0.5841], ["Sc", 0.9171, 0.161, 0.8418], ["O", 0.2536, 0.3948, 0.881], ["O", 0.6932, 0.2832, 0.0955], ["O", 0.0517, 0.6091, 0.5925], ["Hf", 0.0381, 0.6847, 0.4243], ["O", 0.6327, 0.6576, 0.1574], ["O", 0.4903, 0.0844, 0.969], ["Hf", 0.4532, 0.5397, 0.4367], ["O", 0.8149, 0.0118, 0.2998], ["N", 0.1856, 0.3511, 0.1557], ["Sc", 0.9636, 0.4147, 0.314], ["O", 0.631, 0.7284, 0.7803], ["O", 0.9404, 0.8337, 0.4672], ["O", 0.2664, 0.881, 0.8965], ["O", 0.7453, 0.0902, 0.7977], ["O", 0.9129, 0.685, 0.2792], ["O", 0.0843, 0.0391, 0.4607], ["Hf", 0.6056, 0.6976, 0.9706], ["O", 0.9661, 0.8326, 0.0829], ["O", 0.8297, 0.5554, 0.7249], ["O", 0.9685, 0.0819, 0.9939], ["O", 0.5575, 0.2311, 0.539], ["O", 0.7888, 0.8561, 0.6321], ["Hf", 0.7629, 0.9011, 0.4535], ["Sc", 0.2208, 0.5256, 0.7146], ["Sc", 0.2433, 0.5275, 0.2277], ["Sc", 0.3077, 0.7292, 0.0155], ["O", 0.4623, 0.7089, 0.5217], ["Hf", 0.2178, 0.3416, 0.4694], ["Sc", 0.6932, 0.1565, 0.2322], ["O", 0.0768, 0.3976, 0.7143], ["Hf", 0.742, 0.6121, 0.3132], ["O", 0.3107, 0.5544, 0.0596], ["Hf", 0.4655, 0.0862, 0.4419], ["O", 0.2932, 0.7098, 0.6752], ["O", 0.112, 0.5197, 0.3613], ["Hf", 0.6458, 0.1685, 0.9396], ["O", 0.1645, 0.899, 0.6276], ["O", 0.5183, 0.1531, 0.2785], ["Hf", 0.815, 0.7329, 0.7688], ["N", 0.843, 0.5046, 0.4456], ["O", 0.3718, 0.9929, 0.5782], ["O", 0.0367, 0.294, 0.9453], ["O", 0.2236, 0.1337, 0.9416], ["O", 0.7945, 0.7264, 0.9531], ["O", 0.2958, 0.1764, 0.4142], ["Sc", 0.1308, 0.4783, 0.9916], ["O", 0.0477, 0.0531, 0.2266], ["O", 0.8216, 0.4955, 0.1777], ["O", 0.3489, 0.4042, 0.3423], ["Sc", 0.7098, 0.1368, 0.6207], ["Sc", 0.9776, 0.9424, 0.6154], ["Hf", 0.3372, 0.0064, 0.0163], ["N", 0.6052, 0.479, 0.336], ["O", 0.2574, 0.87, 0.1353], ["Sc", 0.8693, 0.3623, 0.0446], ["O", 0.0555, 0.1165, 0.724], ["O", 0.3894, 0.6472, 0.2905], ["Sc", 0.6138, 0.449, 0.1347]]}, "run_times": ["r²SCAN and HSE06 on the channel in our DFT code, 2 runs (3 to 12 atoms): 17 to 235 s each on 16 vCPUs (AMD EPYC, Intel Xeon).", "melt, quench and vibrations of the glass with PET-MAD, 6 runs (101 atoms): 1,598 to 2,360 s each on 4 vCPUs (AMD EPYC).", "r²SCAN relaxation of the glass in our DFT code, 6 runs (101 atoms): 128 to 354 s each on 16 vCPUs (AMD EPYC, Intel Xeon).", "levels of the glass in our DFT code, once with HSE06 and twice with dielectric-dependent PBE0, 6 runs (101 atoms): 364 to 923 s each on 16 vCPUs (AMD EPYC, Intel Xeon).", "melt and quench of the film with PET-MAD, 16 runs (156 atoms): 2,751 to 3,419 s each on 4 vCPUs (AMD EPYC).", "relaxation of the sheet on the film with PET-MAD and D3, 16 runs (192 atoms): 539 to 906 s each on 4 vCPUs (AMD EPYC).", "r²SCAN+rVV10 relaxation of the stack in our DFT code, 16 runs (192 atoms): 168 to 335 s each on 16 vCPUs (AMD EPYC, Intel Xeon)."]}